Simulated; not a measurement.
{"formula": "GaGeTe", "space_group": "R-3m", "property": "point defect", "of": {"defect": "N on Te's site"}, "method": {"name": "r²SCAN+rVV10 supercell at one k-point, searched from several starting structures in PBEsol, corrected for its size, and set against HSE06's band edges", "program": "VASP 6.6.1, with our DFT code for the band edges and the permittivity, and pydefect 0.10.1 for the correction", "known_error": "Twenty-four acceptors' levels were 0.26 eV from measured ones on average, and mostly too deep; formation energies were 0.5 eV off for Schottky and Frenkel pairs, nearly all in halides, and a like calculation of neutral oxygen vacancies was 0.8 eV off."}, "notes": ["Charges from +1 to −1 were calculated, in a supercell of 48 atoms whose images lie 10.7 Å apart. There, at one mean-value k-point, away from Γ, VASP relaxed eight defect structures with PBEsol, and then, with r²SCAN+rVV10, the best at each charge that the defect held. A relaxation stops, often at its first step in the second functional, once it is predicted to gain under 4 meV more in the first or 8 meV in the second, and that gain is counted. One that runs out of steps may have up to 50 meV left. The size correction (after Kumagai and Oba) uses a static permittivity of 8.3 to 12.7 by axis, from our DFT code's perturbation theory with r²SCAN. That functional gives this crystal a direct gap of only 0.55 eV, so the permittivity is a rough one, from a coarse k-mesh that avoids the points of high symmetry.", "N₂ is taken as no richer than at 1000 K and 1 bar, and all else is at 0 K.", "Only the nearest neighbours are listed, so longer bonds may be left out.", "The remaining notes are on the crystal's structure and ground state.", "Without spin–orbit coupling, a narrow gap in r²SCAN+rVV10 of a compound of Sb, Te, Hg or Tl can be too wide as well as too narrow."], "caution": "Some of these results are doubtful; see the notes after them.", "structure": {"cell": {"a": 4.05, "c": 35.078}, "sites": [["Ga", "6c", 0, 0, 0.2472], ["Ge", "6c", 0, 0, 0.178], ["Te", "6c", 0, 0, 0.3835]], "relaxed_in": "r²SCAN+rVV10", "starting_structure": "a calculated one from the Materials Project"}, "values": {"host_band_gap_eV": 0.9, "stable_charges": [0, -1], "transition_levels": [{"charges": "0/-1", "above_valence_band_eV": 0.03, "below_conduction_band_eV": 0.87, "kind": "shallow acceptor"}], "formation_energy_with_fermi_level_at_valence_band_top_eV": {"0": 1.97, "-1": 1.99}, "formation_energy_with_fermi_level_in_mid_gap_eV": 1.54, "growth_for_these_energies": {"favours_the_defect": "most", "chemical_potentials_from_elements_at_0_K_eV": {"N": -1.03, "Te": -0.45}, "in_equilibrium_with": ["elemental Ge", "solid GaN from the Materials Project"]}}, "ground_state": {"method": "r²SCAN+rVV10", "program": "our DFT code", "energy_above_hull_meV_per_atom": 0, "magnetic_order": "none"}, "notes_on_the_results": {"notes": ["Aligned by the mean electrostatic potential, HSE06's valence-band top lies 0.15 eV below r²SCAN+rVV10's, and its conduction-band bottom 0.20 eV above r²SCAN+rVV10's, whose gap is 0.54 eV with the supercell's settings. These values leave out spin–orbit coupling, which narrows the ground state's gap by 0.07 eV. Unless it is said below, a deep level stays put while those edges move, so its depth changes by that edge's shift.", "The level (0/−1) is shallow: no deeper state of its hole was found by a search that began in PBEsol, and a hydrogen-like model with a calculated band mass of 0.22 free-electron masses binds it by roughly 0.025 eV.", "At a charge of −1, it has 3 Ga at 1.93 Å, where Te had 3 Ga at 2.66 Å, and lies 0.8 Å off the site.", "With the Fermi level at the valence-band top, the formation energy is 4.95 eV at a charge of +1. By these runs that charge is never stable, and in a larger cell the defect may not keep it."]}, "run_times": {"this_property": ["Our DFT code, r²SCAN single point, 2 runs (6 atoms): 6 s (64 k-points) and 7 s (338 k-points) on 4 vCPUs (AMD EPYC).", "Our DFT code, r²SCAN single point with band energies, 3 runs (6 atoms): from 7 s (98 k-points, bands at 4 k-points) to 13 s (169 k-points, bands at 88 k-points) on 4 vCPUs (AMD EPYC), summing to 29 s.", "Our DFT code, HSE06 single point with band energies (6 atoms, 100 k-points, bands at 2 k-points): 15 min on 16 vCPUs (AMD EPYC).", "Our DFT code, r²SCAN DFPT permittivity and Born charges with their ground state (6 atoms, 64 k-points): 5.6 min on 4 vCPUs (AMD EPYC).", "Our DFT code, r²SCAN DFPT Γ-point phonons with their ground state (6 atoms, 64 k-points): 9.0 min on 4 vCPUs (AMD EPYC).", "pydefect, finite-size charge corrections, 7 runs: 2 to 3 s each on 4 vCPUs (AMD EPYC), summing to 15 s.", "Its runs, timed or not, include those on the perfect crystal, and any on an element, but not those behind its hull of competing phases."]}}